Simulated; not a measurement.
{"formula": "YAlCO", "space_group": "P6_3mc", "property": "spin–orbit splittings at the band edges", "method": {"name": "r²SCAN with spin–orbit coupling", "program": "dft", "known_error": "In our tests on 11 semiconductors with no atom heavier than tellurium, r²SCAN's split-off energies were typically 5% under the measured ones (in Carrier and Wei, arXiv:cond-mat/0403409), while its gaps are usually too narrow, and its spin splittings have had only one test against measurement (Sakano et al., arXiv:1205.3005)."}, "notes": ["The bands, and so the gap, were made self-consistent with spin–orbit coupling, with no atom moved.", "The remaining notes are on the crystal's structure and ground state.", "The gap in r²SCAN is typically 20 to 30% too narrow, by our tests."], "values": {"r²SCAN_gap_without_the_coupling_eV": 1.67, "r²SCAN_gap_with_the_coupling_eV": 1.67, "valence_top_at": "Γ", "conduction_bottom_at": "M", "valence_spin_splitting_meV": 0, "valence_spin_splitting_coefficient_α_eV_Å": "under 0.05", "conduction_spin_splitting_meV": 0, "conduction_spin_splitting_coefficient_α_eV_Å": "under 0.05"}, "structure": {"cell": {"a": 3.44, "c": 10.445}, "sites": [["Y", "2b", "1/3", "2/3", 0], ["Al", "2a", 0, 0, 0.2208], ["C", "2b", "1/3", "2/3", 0.65], ["O", "2a", 0, 0, 0.3929]], "relaxed_in": "r²SCAN", "starting_structure": "a calculated one, made by putting other elements into a structure from the Materials Project or the Crystallography Open Database and relaxing it with the learned potential PET-OMat"}, "ground_state": {"method": "r²SCAN", "program": "dft", "energy_above_hull_meV_per_atom": 23, "magnetic_order": "none"}, "notes_on_the_results": {"notes": ["Without the coupling, neither edge is a threefold level that lies clear of the other bands, so no split-off energy is given.", "Spins at the valence edge: the band's two branches lie within 1 meV of each other. Near Γ they have no splitting that is linear in k, or one with a coefficient under 0.05 eV Å.", "Spins at the conduction edge: the band's two branches lie within 1 meV of each other. Near M they have no splitting that is linear in k, or one with a coefficient under 0.05 eV Å. The fit gives about 0.014, which is too small to be resolved here."]}, "run_times": {"this_property": ["r²SCAN+SOC single point with band energies (8 atoms, 147 k-points, with a search for the band edges over many further k-points): 8 s on 16 vCPUs (AMD EPYC)."]}}